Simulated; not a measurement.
{"property": "core-level binding energies and their shifts (XPS)", "surface": "bare Ge(100), with buckled dimers (p(2×2))", "species": "Hacac (acetylacetone (enol)), adsorbed whole. 1 of its O is bonded to 1 Ge of the surface; 1 of its C is bonded to 1 Ge of the surface.", "structure_from": "r²SCAN+rVV10 in our DFT code relaxed it, after a search with a learned potential. It's the lowest structure found in which the adsorbate stays whole, and its reactions, which may lead lower, weren't searched for. In that functional it lies at -1.25 eV from the clean slab and the free adsorbate.", "series": ["Core levels after adsorption of the β-diketones on bare Ge(100), with buckled dimers (p(2×2)), changing the end groups", "Core levels after adsorption of Hacac on the bare (100) faces of group IV, changing the crystal", "Core levels after adsorption of Hacac on Ge(100), changing how the surface is ended"], "slab": "The slab was cut from the bulk crystal, with 7 atomic layers and an H-capped back. The lowest 2 layers and their H are held. Here its cell has 56 Ge, 24 H, 5 C and 2 O in all, on 1.28 nm², which makes 0.78 of the added species per nm². The p(2×2) buckling stands in for the real face's closely related c(4×2).", "definition": "A binding energy is the energy that takes one electron out of that atom's core shell, with the other electrons relaxed and the nuclei held, as in the main line of an X-ray photoelectron spectrum (XPS). It counts from the clean face's vacuum level, with the substrate's own lines held where they are on the clean face, as spectra are aligned in practice. A measured spectrum counts from the sample's Fermi level, and so lies several eV lower, so it's the distances between the lines here, the substrate's included, that compare with one. A shift is this line less the other, so that a positive one is a higher binding energy. Its initial-state part is the change in the depth of the shell's Kohn–Sham level without a hole, and its final-state part is the rest, which is negative where the hole is better screened. Satellites, multiplets and vibrations are left out.", "method": "Plane-wave PAW DFT in VASP 6.6.1, in r²SCAN, HSE06 and PBEsol, all on that one structure, with a cutoff of 450 eV, real-space projectors, Gaussian smearing of 0.05 eV, a shifted 2×2 mesh, and the Coulomb kernel cut off across the vacuum. The PAW files are Ge_d, H, C and O. Each energy is the difference of two self-consistent total energies, with and without the hole (ΔSCF). The hole is spherical and has no spin, and the rest of the core is frozen. The runs have no spin. The electron leaves the slab. Our own classical correction turns the thin slab, with a hole in every cell, into a thick solid with one hole. It treats the hole as a charge in a layered dielectric (after Komsa and Pasquarello, Phys. Rev. Lett. 110, 095505, 2013), whose permittivity is the slab's own answer to a field in r²SCAN. With a hole the bands' fillings are held, with few or no empty bands, so VASP's warnings of too few bands and of their order are expected. The energy is minimised until a step gains under 3 meV, or for at most 16 steps (twice, if those still gain over 30), in PBEsol from the ground state's orbitals, and then in each other functional from the last one's. That aims at the state which grows out of the ground state, though where the hole pulls an empty level down, electrons can drift into it. Ge's 3d shell is in the valence, so a hole in its 3p shell stands in for one in 3d. HSE06 took one point of that mesh, plus r²SCAN's change from there to the whole mesh. Charges are Bader's, from critic2, and count the hole's own. They're only a rough guide to a shift, since a hole makes its atom's basin swell, and the border between two atoms of one element moves easily. So a species' gain of Bader electrons overstates what the hole draws from the slab, most of all where its atom is bonded to the surface. A bond here is a distance within about 0.4 Å of the sum of two covalent radii.", "scale": "The calculation gives only differences, so each functional is made to match one measured line of each element, which no shift depends on: O 1s at 539.9 eV in H2O gas (as given by Ozaki et al., 2016); C 1s at 290.84 eV in CH4 gas (as given by Wang and Chong, 2025); Ge 3d5/2 at 36.85 eV in GeH4 gas (our estimate from the unresolved doublet's 36.9 eV in Perry and Jolly, 1973, on a later calibration).", "known_errors": "Our lab check was on bare and ended faces of Si, Ge, diamond and SiC, small organic molecules on Si and Ge, and bare III–V faces. r²SCAN missed 31 measured shifts between two lines of one element in one sample by 0.12 eV on average, or 25% of their mean size (HSE06 by 0.12 eV and PBEsol by 0.14 eV), and by 0.6 at most, and had the right sign in 24 of the 25 of 0.2 eV or more. It missed 6 distances between lines of unlike elements by 0.17 eV on average, or 0.06% (HSE06 by 0.16 eV and PBEsol by 0.24 eV), and by 0.3 at most. In a change of those from one species or surface to another it missed by 0.23 eV, or 25% of the changes' mean size. That met our own marks. On the molecules by which we chose the PAW files, r²SCAN's shifts differed on average from those of all-electron PySCF, whose whole core relaxes, by 0.03 eV for O (2%; 8 molecules; 0.05 eV in the final-state part alone), 0.05 eV for C (1%; 10 molecules; 0.03 eV in the final-state part alone) and 0.04 eV for Ge (1%; 5 molecules; 0.10 eV in the final-state part alone). In tests on a few insulators and semiconductors, a line moved by 0.03 eV on average and 0.16 at most with the holes twice as far apart, at the same coverage (21 holes, in PBEsol); by 0.03 eV on average and 0.10 at most with a thicker slab (9 holes, in PBEsol); by 0.01 eV on average and 0.08 at most with a finer k-mesh (15 holes, in PBEsol); by 0.03 eV on average and 0.13 at most with a cutoff of 600 eV and exact projectors (9 holes, in r²SCAN). No shift of a surface species from a free molecule was checked against measurements, and such a one also has the error of the face's vacuum level. The lines are for this coverage, and include the field of the species in the other cells. In three PBEsol tests outside metals, a quarter of the coverage moved a line by 0.14 to 0.37 eV, or 14 to 27% of the species' change to the vacuum level. A line also depends on its structure: bonds 0.02 Å shorter moved one molecule's Hf 4f by 0.22 eV.", "substrate": {"about": "Its own lines are of a hole on one atom near the clean slab's middle, which is only 4 Å under its outermost atoms, moved by their initial-state shifts to the mean of that element's atoms there.", "binding_energy_eV": {"Ge 3d5/2": {"r²SCAN": 33.8, "HSE06": 33.82, "PBEsol": 33.82}}, "standard_deviation_of_those_atoms'_levels_in_r²SCAN_eV": {"Ge": 0.07}, "electronic_permittivity_in_the_slab's_middle_in_r²SCAN": 15.8, "change_of_the_vacuum_level_from_the_clean_face's_in_r²SCAN_eV": -0.22}, "lines": [{"line": "O 1s", "atom": "O1", "which_is": "O in Hacac, bonded to C, and to Ge of the surface", "atoms_like_it_with_itself": 1, "bond_lengths_ang": {"C": [1.36], "surface Ge": [1.87]}, "hydrogen_bonds": ["accepted from O, 2.09 Å from the H"], "height_over_the_clean_face's_outermost_heavy_atom_ang": 1.3, "binding_energy_eV": {"r²SCAN": 536.0, "HSE06": 535.9, "PBEsol": 536.09}, "shifts": [{"from": "free Hacac's O bonded to C", "eV": {"HSE06": -1.29, "PBEsol": -1.24}, "initial-state_part_in_r²SCAN_eV": 0.98, "final-state_part_in_r²SCAN_eV": -2.19}], "in_r²SCAN": {"bader_charge_without_and_with_the_hole_e": [-1.22, -0.74], "species'_gain_of_bader_electrons_with_the_hole": 0.35, "correction_for_the_hole's_images_already_included_eV": 2.51}}, {"line": "C 1s", "atom": "C2", "which_is": "C in Hacac, bonded to O and 2 C, and to Ge of the surface", "atoms_like_it_with_itself": 1, "bond_lengths_ang": {"O": [1.43], "C": [1.49, 1.51], "surface Ge": [2.05]}, "height_over_the_clean_face's_outermost_heavy_atom_ang": 1.6, "binding_energy_eV": {"r²SCAN": 290.29, "HSE06": 290.31, "PBEsol": 290.38}, "shifts": [{"from": "free Hacac's C bonded to O and 2 C (the one at 292.87 eV in r²SCAN, 1.31, 1.38 and 1.49 Å from its heavy neighbours)", "eV": {"r²SCAN": -2.58, "HSE06": -2.71, "PBEsol": -2.49}, "initial-state_part_in_r²SCAN_eV": -0.12, "final-state_part_in_r²SCAN_eV": -2.46}], "in_r²SCAN": {"bader_charge_without_and_with_the_hole_e": [0.26, -0.67], "species'_gain_of_bader_electrons_with_the_hole": 0.59, "correction_for_the_hole's_images_already_included_eV": 2.51}}, {"line": "O 1s", "atom": "O3", "which_is": "O in Hacac, bonded to H and C", "atoms_like_it_with_itself": 1, "bond_lengths_ang": {"H": [0.97], "C": [1.43]}, "hydrogen_bonds": ["donated to O, 2.09 Å from the H"], "height_over_the_clean_face's_outermost_heavy_atom_ang": 1.7, "binding_energy_eV": {"r²SCAN": 536.75, "HSE06": 536.67, "PBEsol": 536.77}, "shifts": [{"from": "free Hacac's O bonded to H and C", "eV": {"r²SCAN": -1.94, "HSE06": -1.99, "PBEsol": -1.95}, "initial-state_part_in_r²SCAN_eV": -0.05, "final-state_part_in_r²SCAN_eV": -1.89}], "in_r²SCAN": {"bader_charge_without_and_with_the_hole_e": [-1.17, null], "species'_gain_of_bader_electrons_with_the_hole": 0.36, "correction_for_the_hole's_images_already_included_eV": 2.57}}, {"line": "C 1s", "atom": "C4", "which_is": "C in Hacac, bonded to 2 C and O", "atoms_like_it_with_itself": 1, "bond_lengths_ang": {"C": [1.35, 1.49], "O": [1.36]}, "height_over_the_clean_face's_outermost_heavy_atom_ang": 2.1, "doubt": "Its energy was slow to settle, probably as electrons drifted into a level that the hole pulls down. So every functional's value may include some or all of that transfer, and a measured line may be split, or lie higher. ", "binding_energy_eV": {"r²SCAN": 290.35, "HSE06": 290.37, "PBEsol": 290.37}, "shifts": [{"from": "free Hacac's C bonded to O and 2 C (the one at 292.87 eV in r²SCAN, 1.25, 1.43 and 1.50 Å from its heavy neighbours)", "eV": {"r²SCAN": -2.52, "HSE06": -2.71, "PBEsol": -2.47}, "initial-state_part_in_r²SCAN_eV": -0.25, "final-state_part_in_r²SCAN_eV": -2.27}], "in_r²SCAN": {"bader_charge_without_and_with_the_hole_e": [0.42, -0.62], "species'_gain_of_bader_electrons_with_the_hole": 0.38, "correction_for_the_hole's_images_already_included_eV": 2.61}}, {"line": "C 1s", "atom": "C5", "which_is": "C in Hacac, bonded to 3 H and C", "atoms_like_it_with_itself": 2, "bond_lengths_ang": {"H": [1.09, 1.09, 1.09], "C": [1.49]}, "height_over_the_clean_face's_outermost_heavy_atom_ang": 2.8, "binding_energy_eV": {"r²SCAN": 289.5, "HSE06": 289.46, "PBEsol": 289.48}, "shifts": [{"from": "free Hacac's C bonded to 3 H and C (the one at 290.88 eV in r²SCAN, 1.50 Å from its heavy neighbour)", "eV": {"r²SCAN": -1.38, "HSE06": -1.48, "PBEsol": -1.4}, "initial-state_part_in_r²SCAN_eV": 0.16, "final-state_part_in_r²SCAN_eV": -1.54}], "in_r²SCAN": {"bader_charge_without_and_with_the_hole_e": [0.03, -1.12], "species'_gain_of_bader_electrons_with_the_hole": 0.24, "range_of_the_like_atoms'_initial-state_shifts_from_this_one_eV": [0.0, 0.07], "correction_for_the_hole's_images_already_included_eV": 2.88}}, {"line": "C 1s", "atom": "C6", "which_is": "C in Hacac, bonded to H and 2 C", "atoms_like_it_with_itself": 1, "bond_lengths_ang": {"H": [1.08], "C": [1.35, 1.49]}, "height_over_the_clean_face's_outermost_heavy_atom_ang": 2.2, "binding_energy_eV": {"r²SCAN": 288.5, "HSE06": 288.5, "PBEsol": 288.59}, "shifts": [{"from": "free Hacac's C bonded to H and 2 C", "eV": {"r²SCAN": -1.64, "HSE06": -1.66, "PBEsol": -1.65}, "initial-state_part_in_r²SCAN_eV": 0.37, "final-state_part_in_r²SCAN_eV": -2.01}], "in_r²SCAN": {"bader_charge_without_and_with_the_hole_e": [0.1, -1.22], "species'_gain_of_bader_electrons_with_the_hole": 0.34, "correction_for_the_hole's_images_already_included_eV": 2.68}}, {"line": "Ge 3d5/2", "atom": "Ge7", "which_is": "surface Ge bonded to 3 Ge, and to C of the species", "atoms_like_it_with_itself": 1, "bond_lengths_ang": {"Ge": [2.44, 2.45, 2.48], "species C": [2.05]}, "height_over_the_clean_face's_outermost_heavy_atom_ang": -0.5, "binding_energy_eV": {"r²SCAN": 33.73, "HSE06": 33.78, "PBEsol": 33.76}, "shifts": [{"from": "the substrate's own line", "eV": {"r²SCAN": -0.07, "HSE06": -0.04, "PBEsol": -0.06}, "initial-state_part_in_r²SCAN_eV": -0.17, "final-state_part_in_r²SCAN_eV": 0.1}], "in_r²SCAN": {"bader_charge_without_and_with_the_hole_e": [0.32, -0.02], "correction_for_the_hole's_images_already_included_eV": 2.3}}, {"line": "Ge 3d5/2", "atom": "Ge8", "which_is": "surface Ge bonded to 3 Ge, and to O of the species", "atoms_like_it_with_itself": 1, "bond_lengths_ang": {"Ge": [2.44, 2.47, 2.48], "species O": [1.87]}, "height_over_the_clean_face's_outermost_heavy_atom_ang": -0.6, "binding_energy_eV": {"r²SCAN": 34.16, "HSE06": 34.21, "PBEsol": 34.16}, "shifts": [{"from": "the substrate's own line", "eV": {"r²SCAN": 0.36, "HSE06": 0.38, "PBEsol": 0.33}, "initial-state_part_in_r²SCAN_eV": 0.14, "final-state_part_in_r²SCAN_eV": 0.22}], "in_r²SCAN": {"bader_charge_without_and_with_the_hole_e": [0.51, 0.29], "correction_for_the_hole's_images_already_included_eV": 2.29}}], "agreement_of_the_functionals": {"shifts_whose_sign_they_agree_on": 7, "shifts_whose_sign_they_disagree_on": 0, "other_shifts_within_0.1_eV_of_zero_in_one_or_more": 1, "their_mean_span": "0.10 eV, or 7% of the shifts' mean size"}, "clean_face's_top_atoms'_binding_energies_in_r²SCAN_eV": ["Ge bonded to 3 Ge, 0.0 Å deep: 33.29", "Ge bonded to 4 Ge, 1.6 Å deep: 33.65", "Ge bonded to 3 Ge, 0.8 Å deep: 33.86"], "structure": {"about": "In Å, with z along the outward normal. The atoms with lines are numbered, and the rest of the species and the slab's nearest atoms follow.", "cell_ang": [[11.313, 0.0, 0.0], [0.0, 11.313, 0.0], [0.0, 0.0, 24.0]], "atoms": ["O1 0.00 0.00 0.00", "C2 -2.13 1.95 0.30", "O3 -2.75 0.68 0.46", "C4 0.17 1.09 0.81", "C5 1.44 1.06 1.58", "C6 -0.79 2.03 0.94", "Ge7 -1.85 2.08 -1.72", "Ge8 -0.11 0.32 -1.84", "C -3.10 3.00 0.80", "H 2.29 0.99 0.90", "H 1.46 0.17 2.21", "H 1.55 1.94 2.21", "H -0.59 2.88 1.59", "H -3.26 2.88 1.88", "H -2.72 4.00 0.61", "H -4.07 2.89 0.30", "H -2.04 0.01 0.45", "Ge -3.75 1.20 -2.97", "Ge -1.15 -1.62 -2.89", "Ge -0.94 4.02 -2.91", "Ge 1.87 1.40 -2.84", "Ge 2.86 3.09 -1.25", "Ge -2.80 -2.58 -1.24", "Ge -4.52 -0.91 -2.03", "Ge -2.38 -0.21 -4.49", "Ge 0.47 2.64 -4.45"]}, "run_times": ["the ground state of a slab in VASP, in PBEsol and then r²SCAN, with its answer to a field (87 atoms): 1,129 s on 16 vCPUs (Intel Xeon).", "the ground state of a slab in VASP, in PBEsol and then r²SCAN and then HSE06 (87 atoms): 2,787 s on 16 vCPUs (AMD EPYC).", "a core hole of a slab in VASP, in PBEsol and then r²SCAN, 8 runs (87 atoms): 587 to 881 s each on 16 vCPUs (AMD EPYC, Intel Xeon).", "a core hole of a slab in VASP, in PBEsol and then r²SCAN and then HSE06, 8 runs (87 atoms): 1,139 to 2,518 s each on 16 vCPUs (AMD EPYC, Intel Xeon)."]}